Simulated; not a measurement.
{"material": "amorphous Nb₀.₈Y₀.₂O₂.₃ on GaN", "family": "amorphous insulators on GaN and silicon carbide", "design": {"channel": "GaN", "host": "Nb", "guest": "Y", "share": 0.2, "nitrogen": 0}, "what": "one cell of amorphous Nb₀.₈Y₀.₂O₂.₃", "formula": "Nb24Y6O69", "method": "Quenched from the melt with the learned potential PET-MAD, which also gave the vibrations, and relaxed with its cell in r²SCAN (our DFT code). The gap with vibrations is from one snapshot, so its difference from the gap at rest is noisy. A gap is at Γ. It passes over one filled level for every 20 anions, and up to as many empty ones that are spread over fewer than ten atoms. The number of empty levels that are passed over is 1 in r²SCAN, 1 in HSE06, and in dielectric-dependent PBE0 0 at rest and 2 in the snapshot. So those four gaps may not all end on the same level. With no empty level passed over in each, and the same filled ones, the gaps would be 3.53, 4.56, 5.33 and 5.19 eV. Our DFT code is version 0.2.0, and VASP is version 6.6.1, in our patched build r10. PET-MAD gives forces in two ways, as the gradient of its energy and by a quicker direct prediction, which needn't agree with it. This cell was quenched with the gradient, and the glasses in the method's own check against measurements with the direct forces. The optical permittivity is from r²SCAN in VASP.", "check_against_measurements": {"summary": "Barriers for holes were compared with 18 photoemission values from three groups, mostly of simple oxides on GaN. A change of insulator within one group's values was 0.63 eV off, against 1.03 eV for predicting no change, but among the metal oxides alone it was hardly better than predicting no change. Barriers for electrons failed the same check (1.6 eV off, no better than no change), and oxynitrides, the interface's own dipole and the other properties are unchecked.", "properties": {"barrier for holes": {"bar": "missed, with an error in a change of 0.63 eV, where 0.5 was allowed and predicting no change gives 1.03", "least_change_taken_as_resolved": "0.65 eV"}}, "failed": {"barrier for electrons": "an error in a change of 1.63 eV, against a bar of 0.50 and 1.60 for predicting no change"}}, "known_limit": "Against 12 measured cases on GaN and SiC, ten of this method's conduction edges were within about 0.8 eV, as often high as low. MgO's was about 3 eV too low, and that of an oxide of Al and Ti 1.5 eV too high. So a change in the barrier for electrons between insulators was no better than predicting none.", "caveats": ["By our own rule, a cell is partly crystallised if its cations' strongest Bragg peak is over half a perfect crystal's. Glassy ones have 0.15 to 0.4 of it, and some lie between.", "The hybrid's gaps of these glasses can miss those of real films by about 2 eV either way. Silica's is 9.9 eV against a measured 8.9 (Afanas'ev and Stesmans, 2000), and MgO's barriers on GaN are 2.3 eV for holes and 0.1 for electrons, against a measured 1.2 and 2.8 (Supardan and colleagues, 2019)."], "quench_ps": 13.8, "partly_crystallised": false, "density_g_cm3": 4.06, "optical_permittivity_zz": 3.989, "gap_ev": {"r2scan": 3.587, "hse06": 4.635, "dielectric_dependent_pbe0": 5.334, "dielectric_dependent_pbe0_with_vibrations": 5.372}, "cations": {"Nb": {"anions_around": 5.208, "median_bond_angstrom": 1.932}, "Y": {"anions_around": 6.667, "median_bond_angstrom": 2.32}}, "largest_force_left_ev_angstrom": 0.045, "structure_from_learned_potential": {"lattice_angstrom": [[11.679, 0.0, 0.0], [0.0, 11.679, 0.0], [0.0, 0.0, 11.679]], "sites_fractional": [["Nb", 0.2525, 0.7425, 0.2794], ["O", 0.4893, 0.8053, 0.4708], ["O", 0.0835, 0.8939, 0.6432], ["O", 0.5461, 0.1932, 0.6393], ["Nb", 0.4663, 0.4742, 0.5026], ["Nb", 0.9763, 0.8987, 0.1995], ["Y", 0.6933, 0.2411, 0.4519], ["Nb", 0.6283, 0.173, 0.1192], ["O", 0.9904, 0.3663, 0.643], ["O", 0.9648, 0.15, 0.9905], ["O", 0.3936, 0.6872, 0.2934], ["Nb", 0.8117, 0.4108, 0.9897], ["O", 0.4728, 0.2155, 0.0859], ["O", 0.2198, 0.6464, 0.1362], ["O", 0.1354, 0.3437, 0.0079], ["Y", 0.7583, 0.6224, 0.54], ["Nb", 0.524, 0.3373, 0.7903], ["O", 0.3906, 0.2692, 0.8648], ["Nb", 0.2542, 0.0296, 0.1367], ["O", 0.5337, 0.4544, 0.884], ["O", 0.2044, 0.8325, 0.9214], ["O", 0.3521, 0.442, 0.3855], ["O", 0.1678, 0.3721, 0.5006], ["O", 0.6178, 0.7932, 0.9744], ["O", 0.3853, 0.9835, 0.0286], ["Nb", 0.3524, 0.8676, 0.5361], ["O", 0.76, 0.4156, 0.5445], ["O", 0.181, 0.6193, 0.3799], ["Y", 0.5553, 0.6027, 0.9996], ["Nb", 0.1775, 0.4651, 0.3693], ["Nb", 0.9922, 0.7784, 0.6795], ["O", 0.1665, 0.5792, 0.9462], ["O", 0.8269, 0.8275, 0.2077], ["O", 0.5793, 0.1767, 0.8557], ["Nb", 0.3984, 0.1353, 0.5876], ["Nb", 0.53, 0.8824, 0.0614], ["O", 0.2796, 0.009, 0.5892], ["Nb", 0.4358, 0.124, 0.9285], ["O", 0.3986, 0.1763, 0.4409], ["O", 0.2111, 0.408, 0.2212], ["Nb", 0.2707, 0.7075, 0.9802], ["O", 0.9117, 0.8566, 0.8022], ["O", 0.4164, 0.7487, 0.0444], ["O", 0.112, 0.6666, 0.7059], ["O", 0.5727, 0.5858, 0.4729], ["O", 0.0119, 0.4584, 0.3484], ["Nb", 0.8649, 0.4593, 0.2867], ["O", 0.939, 0.9124, 0.0342], ["O", 0.7834, 0.5781, 0.3497], ["O", 0.3409, 0.587, 0.5764], ["O", 0.0741, 0.0311, 0.8481], ["O", 0.8041, 0.3225, 0.3234], ["Y", 0.5853, 0.6885, 0.3046], ["O", 0.717, 0.2873, 0.0487], ["O", 0.9061, 0.9892, 0.3203], ["Nb", 0.216, 0.4766, 0.0645], ["Nb", 0.1512, 0.3389, 0.6615], ["O", 0.0727, 0.7907, 0.2478], ["O", 0.4816, 0.9824, 0.5683], ["O", 0.2865, 0.8804, 0.1962], ["O", 0.8958, 0.3742, 0.8639], ["O", 0.7327, 0.5347, 0.9558], ["O", 0.6868, 0.0297, 0.4302], ["O", 0.2511, 0.8366, 0.4203], ["O", 0.7272, 0.0559, 0.1816], ["O", 0.894, 0.4582, 0.1248], ["Nb", 0.6995, 0.1344, 0.7297], ["O", 0.8023, 0.078, 0.8454], ["Nb", 0.9287, 0.9896, 0.8981], ["Nb", 0.1016, 0.2011, 0.9393], ["O", 0.7055, 0.8141, 0.4053], ["Nb", 0.6259, 0.8908, 0.5361], ["O", 0.9082, 0.7393, 0.5568], ["Nb", 0.7504, 0.9446, 0.2987], ["O", 0.2388, 0.1255, 0.9904], ["O", 0.582, 0.0374, 0.0153], ["O", 0.3637, 0.4839, 0.0393], ["Y", 0.4188, 0.2801, 0.2845], ["O", 0.5959, 0.2156, 0.2694], ["O", 0.3546, 0.6483, 0.8439], ["Y", 0.2233, 0.9517, 0.767], ["O", 0.2194, 0.4613, 0.7329], ["O", 0.0971, 0.0163, 0.1618], ["O", 0.7915, 0.1994, 0.6189], ["O", 0.384, 0.0459, 0.8001], ["O", 0.5851, 0.8683, 0.21], ["O", 0.3082, 0.7948, 0.6731], ["O", 0.5933, 0.5783, 0.1674], ["Nb", 0.2676, 0.6205, 0.7096], ["O", 0.6657, 0.7699, 0.6227], ["O", 0.5436, 0.3531, 0.435], ["Nb", 0.833, 0.3973, 0.6865], ["O", 0.2815, 0.2351, 0.643], ["O", 0.3029, 0.1359, 0.2349], ["O", 0.6781, 0.9942, 0.664], ["O", 0.1069, 0.2404, 0.7861], ["O", 0.4744, 0.4184, 0.6552], ["O", 0.8323, 0.5511, 0.7032], ["O", 0.6941, 0.3289, 0.7654]]}, "structure_after_r2scan": {"lattice_angstrom": [[11.701, -0.016, -0.026], [-0.016, 11.5, -0.038], [-0.026, -0.038, 11.756]], "sites_fractional": [["Nb", 0.2523, 0.7436, 0.2784], ["O", 0.4863, 0.8069, 0.4724], ["O", 0.0772, 0.8915, 0.6484], ["O", 0.5545, 0.1952, 0.6332], ["Nb", 0.4603, 0.4761, 0.5018], ["Nb", 0.9742, 0.8991, 0.2037], ["Y", 0.6908, 0.2428, 0.4572], ["Nb", 0.6326, 0.1738, 0.1225], ["O", 0.9935, 0.3634, 0.6474], ["O", 0.9634, 0.1527, 0.9883], ["O", 0.3929, 0.6867, 0.2927], ["Nb", 0.8156, 0.4091, 0.9877], ["O", 0.4776, 0.217, 0.089], ["O", 0.2202, 0.6519, 0.1313], ["O", 0.1363, 0.3461, 0.9915], ["Y", 0.7569, 0.6218, 0.5374], ["Nb", 0.5258, 0.3399, 0.7874], ["O", 0.3943, 0.271, 0.8663], ["Nb", 0.2506, 0.0327, 0.1337], ["O", 0.5332, 0.4611, 0.8778], ["O", 0.2097, 0.8421, 0.9219], ["O", 0.3463, 0.4369, 0.3826], ["O", 0.1628, 0.3711, 0.4989], ["O", 0.6241, 0.7949, 0.9821], ["O", 0.39, 0.9903, 0.0364], ["Nb", 0.3501, 0.8678, 0.5387], ["O", 0.7582, 0.4169, 0.5491], ["O", 0.1808, 0.6195, 0.378], ["Y", 0.5584, 0.6039, 0.0002], ["Nb", 0.1729, 0.4635, 0.3661], ["Nb", 0.9861, 0.7731, 0.6813], ["O", 0.1685, 0.5852, 0.942], ["O", 0.8247, 0.8232, 0.2151], ["O", 0.5803, 0.1766, 0.8517], ["Nb", 0.4068, 0.1357, 0.5805], ["Nb", 0.5337, 0.8849, 0.0662], ["O", 0.2805, 0.0138, 0.5896], ["Nb", 0.4405, 0.1246, 0.9289], ["O", 0.412, 0.1591, 0.4315], ["O", 0.1963, 0.4159, 0.2142], ["Nb", 0.2741, 0.7144, 0.98], ["O", 0.9078, 0.8498, 0.8066], ["O", 0.4211, 0.7514, 0.0436], ["O", 0.109, 0.6622, 0.7043], ["O", 0.5682, 0.5861, 0.472], ["O", 0.0062, 0.4618, 0.3523], ["Nb", 0.8621, 0.4578, 0.2862], ["O", 0.9295, 0.9104, 0.0405], ["O", 0.7769, 0.5759, 0.3488], ["O", 0.3358, 0.5863, 0.576], ["O", 0.0658, 0.0235, 0.8522], ["O", 0.8038, 0.3197, 0.3272], ["Y", 0.585, 0.6851, 0.3032], ["O", 0.7201, 0.2868, 0.0474], ["O", 0.9057, 0.9904, 0.3247], ["Nb", 0.2138, 0.4787, 0.0584], ["Nb", 0.1552, 0.3343, 0.6572], ["O", 0.0712, 0.7906, 0.2506], ["O", 0.4816, 0.9775, 0.584], ["O", 0.2836, 0.8806, 0.1922], ["O", 0.9009, 0.3734, 0.8622], ["O", 0.7353, 0.5337, 0.9546], ["O", 0.6848, 0.0288, 0.4337], ["O", 0.2535, 0.8407, 0.4185], ["O", 0.7277, 0.0527, 0.1852], ["O", 0.8937, 0.4549, 0.1253], ["Nb", 0.7031, 0.1366, 0.7305], ["O", 0.7997, 0.0774, 0.848], ["Nb", 0.9216, 0.984, 0.903], ["Nb", 0.0982, 0.1994, 0.9297], ["O", 0.7035, 0.8101, 0.4096], ["Nb", 0.6249, 0.8887, 0.5401], ["O", 0.9049, 0.7422, 0.555], ["Nb", 0.7503, 0.9428, 0.3038], ["O", 0.2317, 0.1233, 0.9875], ["O", 0.5874, 0.0396, 0.0151], ["O", 0.3622, 0.484, 0.0397], ["Y", 0.4235, 0.2783, 0.2835], ["O", 0.6004, 0.2161, 0.2714], ["O", 0.3535, 0.6517, 0.8424], ["Y", 0.2174, 0.959, 0.7648], ["O", 0.2197, 0.4572, 0.7336], ["O", 0.0943, 0.0146, 0.1607], ["O", 0.7978, 0.2031, 0.6239], ["O", 0.385, 0.0401, 0.8083], ["O", 0.5841, 0.8695, 0.2155], ["O", 0.3006, 0.7962, 0.6738], ["O", 0.5924, 0.573, 0.1664], ["Nb", 0.2647, 0.6209, 0.7105], ["O", 0.6629, 0.7661, 0.6257], ["O", 0.5389, 0.3529, 0.4347], ["Nb", 0.8384, 0.399, 0.6881], ["O", 0.2979, 0.2446, 0.6324], ["O", 0.2962, 0.1428, 0.2314], ["O", 0.6823, 0.9948, 0.663], ["O", 0.1213, 0.2195, 0.772], ["O", 0.4786, 0.4212, 0.6524], ["O", 0.8433, 0.5562, 0.7003], ["O", 0.6966, 0.3322, 0.7689]]}, "run_times": ["r²SCAN and HSE06 on the channel's crystal in our DFT code (4 atoms): 11 s on 16 vCPUs (Intel Xeon).", "melt and quench of the insulator on the channel with PET-MAD, 10 runs (276 atoms): 580 to 2,749 s each on 16 vCPUs (AMD EPYC, Intel Xeon).", "r²SCAN relaxation of the stack in our DFT code, 10 runs (366 atoms): 575 to 932 s each on 16 vCPUs (Intel Xeon).", "melt, quench and vibrations of the glass with PET-MAD, on its energy's gradient, 6 runs (99 atoms): 3,350 to 3,581 s each on 4 vCPUs (AMD EPYC).", "r²SCAN relaxation of the glass in our DFT code, 6 runs (99 atoms): 157 to 786 s each on 16 vCPUs (AMD EPYC, Intel Xeon).", "levels of the glass in our DFT code, once with HSE06 and twice with dielectric-dependent PBE0, 6 runs (99 atoms): 423 to 667 s each on 16 vCPUs (Intel Xeon)."]}